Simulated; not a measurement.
{"formula": "Ra3Rh2H12", "space_group": "P-3m1", "property": "refractive index and optical absorption", "method": {"name": "r²SCAN by independent particles, moved to HSE06's gap, without excitons, local fields, phonons or spin–orbit coupling", "program": "dft", "known_error": "In our tests on 54 crystals with direct gaps over 1.2 eV, it missed the refractive index measured below the gap by 3% on average, while Abbe numbers were about a quarter too high, and absorption near the edge was often only half the measured."}, "notes": ["If this gap lies between the filled and the empty d levels of Rh, excitations within that shell can absorb light far below it.", "The onsets share the error of HSE06's gap. In our tests on 13 compounds of Ru, Rh or Os without moments, to which it gave under 2.3 eV, HSE06's gap was always wider than the measured one, by 0.35 eV on average.", "The remaining notes are on the crystal's structure and ground state.", "Nearly all the compounds of Ra from which the hull is built are copies of like elements' compounds, so a missing competing phase is likelier than usual.", "The gap in r²SCAN is typically 20 to 30% too narrow, by our tests."], "caution": "Some of these results are doubtful; see the notes after them.", "values": {"refractive_index_at_long_wavelengths": 2.0, "electronic_permittivity": 3.99, "refractive_index_at_589_nm": 2.06, "refractive_index_at_589_nm_by_polarisation": {"across c": 2.06, "along c": 2.05}, "birefringence_at_long_wavelengths": 0.007, "birefringence_at_589_nm": 0.006, "abbe_number": 23, "onset_of_direct_absorption_at_1_per_μm_eV": 4.3, "onset_above_band_gap_eV": 0.26, "onset_of_direct_absorption_at_10_per_μm_eV": 4.72, "direct_absorption_at_589_nm_per_μm": 0, "efficiency_of_an_ideal_solar_cell_0.5_μm_thick_by_direct_absorption_percent": 0.0}, "structure": {"cell": {"a": 5.624, "c": 9.066}, "sites": [["Ra", "1a", 0, 0, 0], ["Ra", "2d", "1/3", "2/3", 0.3591], ["Rh", "2d", "1/3", "2/3", 0.7616], ["H", "6i", 0.1907, 0.8093, 0.6574], ["H", "6i", 0.4681, 0.5319, 0.8706]], "relaxed_in": "r²SCAN", "starting_structure": "a guess, made by putting other elements into another crystal's structure, with its cell estimated from like compounds, by learned potentials and a fit to DFT's volumes"}, "ground_state": {"method": "r²SCAN", "program": "dft", "energy_above_hull_meV_per_atom": 0, "magnetic_order": "none"}, "notes_on_the_results": {"notes": ["Every transition is moved up by 0.91 eV, which makes the least direct gap 4.26 eV, as in HSE06. The band gap in HSE06 is 4.04 eV, and without phonons nothing is absorbed between the two.", "The transition across r²SCAN's least direct gap, at K, is forbidden or nearly so: its Kane energy 2|p|²/m is under 0.01 eV. The first transition at that point whose mean Kane energy is 1 eV or more lies 0.43 eV higher.", "Up to 11 eV, the mean ε₂, smoothed by 0.1 eV, has peaks of 5.3 at 5.7 eV and 4.9 at 8.3 eV.", "Spin–orbit coupling, which is left out, narrows the least direct gap by 0.13 eV, and may move the onsets by as much."]}, "run_times": {"this_property": ["HSE06 single point with band energies (17 atoms, 36 k-points, bands at 4 k-points): 31 s on 16 vCPUs (Intel Xeon).", "r²SCAN single point with independent-particle optics, 2 runs (17 atoms, 75 k-points): 16 s (1 k-point for the optics, 53 empty bands) and 17 min (78 empty bands, k·p interpolation between the k-points) on 4 vCPUs (Intel Xeon).", "Together these used 77 vCPU-minutes."]}}